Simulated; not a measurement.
{"formula": "KRhF6", "space_group": "R-3m", "property": "magnetic ground state among collinear orders", "method": {"name": "r²SCAN", "program": "dft", "known_error": "On insulators without a U in our tests, it told rightly whether a magnet has a net moment or is an antiferromagnet in 124 of 135, missed measured ordered moments by 0.4 μB on average, and gave an order to 9 of 22 that really have none. Its competing phases and elements may have used any of our builds. Put on one zero, their energies agreed within 0.13 meV per atom in nine of ten, but about one magnetic run in fifty ended in another state."}, "notes": ["The moments are spins alone, and a site's is that within a sphere whose radius is about 0.4 of its atom's shortest bond. That holds only a third to three quarters of a 4d or 5d ion's spin."], "caution": "Some of these results are doubtful; see the notes after them.", "structure": {"cell": {"a": 7.515, "c": 7.233}, "sites": [["K", "3a", 0, 0, 0], ["Rh", "3b", 0, 0, 0.5], ["F", "18h", 0.1165, 0.8835, 0.6507]], "relaxed_in": "r²SCAN", "starting_structure": "a calculated one from the Alexandria database"}, "values": {"magnetic_order": "antiferromagnetic", "kind_of_order_is_decided_in_this_method": true, "net_moment_μB_per_formula_unit": 0.0, "site_moments_μB": {"Rh": [1.0, -1.0], "F": [0.12, -0.12, 0.09, -0.09]}, "list_of_orders": [{"order": "spins opposed in all of the Rh–Rh pairs at 4.96 Å", "energy_meV_per_magnetic_atom": -4.5}, {"order": "spins opposed in 5/6 of the Rh–Rh pairs at 4.96 Å", "energy_meV_per_magnetic_atom": -3.8}, {"order": "the ground state's order (spins opposed in 2/3 of the Rh–Rh pairs at 4.96 Å)", "energy_meV_per_magnetic_atom": -3.4}, {"order": "spins opposed in half of the Rh–Rh pairs at 4.96 Å", "energy_meV_per_magnetic_atom": -2.1}, {"order": "parallel spins", "energy_meV_per_magnetic_atom": 0}]}, "ground_state": {"method": "r²SCAN", "program": "dft", "energy_above_hull_meV_per_atom": 0}, "notes_on_the_results": {"notes": ["By their coarse meshes of k-points, the list's energies can be several meV off.", "Spins are opposed in 2/3 of the Rh–Rh pairs at 4.96 Å and in 2/3 at 6.49 Å. The spins form alternating (110) layers, 3.8 Å apart.", "This is the lowest state found from seven collinear starts. The list's distances and energies, per Rh, are from rougher runs with fewer k-points, on the structure relaxed from parallel spins. With the two compared states relaxed and with the full k-points, this state lies 6.7 meV per Rh below parallel spins. The order that is lowest in the list ends 2.1 meV per Rh above this one. The list leaves out further states, from −1.8 up.", "In its magnetic order, a distortion strains the crystal by up to 1.1%, which is averaged out in the structure that is given.", "Without a U, the gap in r²SCAN of a compound with moments on an open d shell can be several times too narrow.", "The ground state leaves out spin–orbit coupling, which is strong on Rh, and can change or remove the moments, and with them the order and any gap."]}}